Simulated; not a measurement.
{"formula": "LiMnH4P4O14", "space_group": "P-1", "property": "magnetic ground state among collinear orders", "method": {"name": "r²SCAN+U+rVV10 (U = 1.7 eV on Mn)", "program": "dft", "known_error": "On oxides and halides with a U in our tests, it told rightly whether a magnet has a net moment or is an antiferromagnet in 158 of 184, missed measured ordered moments by 0.3 μB on average, and gave an order to 10 of 11 that really have none. Its competing phases and elements may have used any of our builds. Put on one zero, their energies agreed within 0.13 meV per atom in nine of ten, but about one magnetic run in fifty ended in another state."}, "notes": ["The moments are spins alone, and a site's is that within a sphere whose radius is about 0.4 of its atom's shortest bond.", "A label such as O2 counts that element's sites, in the structure's order.", "In our tests on oxides, the gap in r²SCAN with a U missed measured ones by 0.5 eV on average, and was about as often too wide as too narrow."], "caution": "Some of these results are doubtful; see the notes after them.", "values": {"magnetic_order": "antiferromagnetic", "kind_of_order_is_decided_in_this_method": true, "net_moment_μB_per_formula_unit": 0.0, "site_moments_μB": {"Mn": [3.31, -3.31], "O2": [0.03, -0.03]}, "list_of_orders": [{"order": "the ground state's order (spins opposed in all of the Mn–Mn pairs at 5.32 Å, none at 6.75 Å and none at 7.51 Å)", "energy_meV_per_magnetic_atom": -1.7}, {"order": "spins opposed in all of the Mn–Mn pairs at 5.32 Å, all at 6.75 Å and none at 7.51 Å", "energy_meV_per_magnetic_atom": -1.7}, {"order": "spins opposed in all of the Mn–Mn pairs at 5.32 Å, all at 6.75 Å and all at 7.51 Å", "energy_meV_per_magnetic_atom": -1.7}, {"order": "spins opposed in all of the Mn–Mn pairs at 5.32 Å, none at 6.75 Å and all at 7.51 Å", "energy_meV_per_magnetic_atom": -1.7}, {"order": "parallel spins", "energy_meV_per_magnetic_atom": 0}]}, "structure": {"cell": {"a": 5.317, "b": 6.747, "c": 7.509, "alpha": 85.64, "beta": 100.93, "gamma": 109.61}, "sites": [["Li", "1a", 0, 0, 0], ["Mn", "1e", 0.5, 0.5, 0], ["H", "2i", 0.1361, 0.1846, 0.4482], ["H", "2i", 0.3844, 0.0594, 0.3296], ["P", "2i", 0.0344, 0.6572, 0.7743], ["P", "2i", 0.4126, 0.7522, 0.3134], ["O", "2i", 0.0521, 0.819, 0.6152], ["O", "2i", 0.1056, 0.2993, 0.0833], ["O", "2i", 0.1351, 0.5654, 0.3137], ["O", "2i", 0.3203, 0.6573, 0.8381], ["O", "2i", 0.3135, 0.9422, 0.2398], ["O", "2i", 0.4367, 0.2157, 0.4963], ["O", "2i", 0.4315, 0.295, 0.8179]], "relaxed_in": "r²SCAN+U+rVV10 (U = 1.7 eV on Mn)", "starting_structure": "a calculated one from the Materials Project"}, "ground_state": {"method": "r²SCAN+U+rVV10", "program": "dft", "energy_above_hull_meV_per_atom": 13}, "notes_on_the_results": {"notes": ["By their coarse meshes of k-points, the list's energies can be several meV off.", "The crystal's relaxation moved far from the starting structure.", "Spins are opposed in all of the Mn–Mn pairs at 5.32 Å and in none at 6.75 Å. The spins form alternating (100) layers, 4.9 Å apart.", "This is the lowest state found from 12 collinear starts. The list's distances and energies, per Mn, are from rougher runs with fewer k-points, on the structure relaxed from parallel spins. With the full k-points, and relaxed only where that promised a gain, this state lies 1.7 meV per Mn below parallel spins. Relaxing this order promised next to no gain, so its structure is the one to which the parallel start relaxed. The list leaves out further states, from 0.0 up.", "The electrons with a U may settle in several states, and this is the lowest that a search found in this cell."]}}